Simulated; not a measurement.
{"formula": "Cu5Si2S7", "space_group": "C2", "property": "relaxed structure and formation energy", "method": {"name": "r²SCAN", "program": "dft", "known_error": "On compounds other than oxides and halides in our tests, it missed measured formation enthalpies by 0.06 eV per atom and volumes by 1.6% on average. Its competing phases and elements may have used any of our builds. Put on one zero, their energies agreed within 0.13 meV per atom in nine of ten, but about one magnetic run in fifty ended in another state."}, "notes": ["A learned potential took the relaxation's first steps, and DFT finished it. No distortion of lower symmetry was looked for, except any that an order of spins or orbitals brings, so the crystal may be unstable against one.", "The hull is built from a list of measured and predicted phases of these elements, in the same method. Most of those were relaxed by a learned potential and then loosely by DFT, which in a few left the potential's cell as it was.", "In our tests the cohesive energies of 22 transition metals missed by 0.4 eV per atom on average, and a compound carries its elements' errors in proportion.", "The states at the Fermi level are averaged over about 0.1 eV.", "A label such as Cu1 counts that element's sites, in the structure's order.", "The formation energy is relative to fcc Cu, diamond Si and orthorhombic S₈."], "structure": {"cell": {"a": 11.506, "b": 5.28, "c": 8.123, "beta": 98.62}, "sites": [["Cu", "2a", 0, 0, 0], ["Cu", "4c", 0.1418, 0.9829, 0.4337], ["Cu", "4c", 0.2106, 0.4922, 0.1409], ["Si", "4c", 0.0736, 0.506, 0.7175], ["S", "2b", 0, 0.2643, 0.5], ["S", "4c", 0.0652, 0.7351, 0.2176], ["S", "4c", 0.1408, 0.2534, 0.9141], ["S", "4c", 0.2133, 0.7262, 0.6483]], "relaxed_in": "r²SCAN", "before_relaxation": {"source": "a guess, made by putting other elements into another crystal's structure, and relaxing or resizing it with learned potentials", "space_group": "C2", "cell": {"a": 11.569, "b": 5.218, "c": 8.165, "beta": 98.29}, "sites": [["Cu", "2a", 0, 0, 0], ["Cu", "4c", 0.1403, 0.9809, 0.4329], ["Cu", "4c", 0.2116, 0.489, 0.1418], ["Si", "4c", 0.074, 0.5044, 0.7175], ["S", "2b", 0, 0.2637, 0.5], ["S", "4c", 0.0644, 0.7329, 0.2167], ["S", "4c", 0.141, 0.2517, 0.9141], ["S", "4c", 0.213, 0.7259, 0.6468]]}}, "values": {"formation_energy_eV_per_atom": -0.55, "energy_above_hull_meV_per_atom": 0, "cohesive_energy_eV_per_atom": 4.09, "band_gap_eV": 0.0, "states_at_fermi_level_per_eV_per_atom": 0.52, "unenhanced_sommerfeld_coefficient_mJ_per_K2_per_mol_of_atoms": 1.24, "density_g_per_cm3": 4.07, "volume_Å3_per_atom": 17.43, "magnetic_order": "none", "dimensions_of_bonding": 3, "is_polar": true, "nearest_neighbours_Å": {"Si–S": 2.13, "Cu–S": 2.26}, "neighbours": {"Cu1, Cu2 and Cu3": "4 S at 2.26 to 2.33 Å [CuS₄ tetrahedron, angles 105 to 115°]", "Si": "4 S (2 at 2.13, 1 at 2.14 and 1 at 2.24 Å) [SiS₄ tetrahedron]", "S1": "2 Si at 2.24 Å and 2 Cu at 2.33 Å", "S2, S3 and S4": "1 Si at 2.13 to 2.14 Å and 3 Cu at 2.26 to 2.29 Å"}, "shortest_distances_of_other_pairs_Å": {"Cu–Si": 3.56, "Cu–Cu": 3.59, "Si–Si": 3.68}, "lowest_mixture_of_other_formulas": [{"formula": "Cu3SiS4", "space_group": "I-42m", "share_of_atoms": 0.571, "formation_energy_eV_per_atom": -0.536, "structure_is_from": "Alexandria"}, {"formula": "Cu2SiS3", "space_group": "Cc", "share_of_atoms": 0.429, "formation_energy_eV_per_atom": -0.551, "structure_is_from": "the Materials Project"}], "energy_above_that_mixture_meV_per_atom": -8}, "measured": ["Measured on Cu5Si2S7 (monoclinic): density 4.1 g/cm³.", "Measured on Cu5Si2S7 (Cc): volume 17.54 Å³/atom (diffraction)."], "notes_on_the_results": {"notes": ["Through their 4 S, Cu1 and Cu3 each share corners with 8 Cu (Cu–S–Cu 105 to 110°) and 4 Si. Through its 4 S, Cu2 shares corners with 7 Cu (Cu–S–Cu 101 to 110°) and 5 Si. Through its 4 S, Si shares corners with 11 Cu and 1 Si (Si–S–Si 111°).", "Another structure of this formula, a measured one (COD 2107232) in space group Cc, lies 8 meV per atom above the crystal.", "The relaxed crystal is itself among the listed phases, one built by analogy with a form of Cu₅Sn₂S₇.", "No lower state came from starting with parallel spins."]}, "run_times": {"relaxation_and_ground_state": ["The learned potential PET-MAD, first guess at the structure, which DFT may not use (14 atoms): 11 s on 4 vCPUs (AMD EPYC).", "r²SCAN single point, 2 runs (14 atoms): 28 s (162 k-points, light settings) and 33 s (50 k-points, spin-polarised) on 4 vCPUs (AMD EPYC).", "r²SCAN single point, 3 runs (14 atoms): from 14 s (162 k-points, spin-polarised, light settings) to 22 s (400 k-points) on 16 vCPUs (AMD EPYC), summing to 56 s.", "r²SCAN relaxation (14 atoms, 192 k-points, 4 steps): 17 s on 16 vCPUs (AMD EPYC).", "r²SCAN single point with band energies (14 atoms, 200 k-points, bands at 239 k-points): 29 s on 16 vCPUs (AMD EPYC).", "Together these used 32 vCPU-minutes."]}}